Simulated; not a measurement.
{"formula": "HgTiMoO6", "space_group": "P3", "property": "spin–orbit splittings at the band edges", "method": {"name": "r²SCAN with spin–orbit coupling", "program": "dft", "known_error": "In our tests on 11 semiconductors with no atom heavier than tellurium, r²SCAN's split-off energies were typically 5% under the measured ones (in Carrier and Wei, arXiv:cond-mat/0403409), while its gaps are usually too narrow, and its spin splittings have had only one test against measurement (Sakano et al., arXiv:1205.3005)."}, "notes": ["The bands, and so the gap, were made self-consistent with spin–orbit coupling, with no atom moved.", "Coordinates of k are in the reciprocal axes of the conventional cell.", "The remaining notes are on the crystal's structure and ground state.", "The gap in r²SCAN is typically 20 to 30% too narrow, by our tests."], "structure": {"cell": {"a": 5.155, "c": 4.876}, "sites": [["Hg", "1a", 0, 0, 0], ["Ti", "1b", "1/3", "2/3", 0.4232], ["Mo", "1c", "2/3", "1/3", 0.5235], ["O", "3d", 0.3698, 0.0038, 0.692], ["O", "3d", 0.382, 0.3721, 0.257]], "relaxed_in": "r²SCAN", "starting_structure": "a calculated one from the Alexandria database"}, "values": {"r²SCAN_gap_without_the_coupling_eV": 2.1, "r²SCAN_gap_with_the_coupling_eV": 2.03, "valence_top_at": "M", "conduction_bottom_at": "near k = (0.33, 0.33, 0.25)", "valence_spin_splitting_meV": 0, "valence_spin_splitting_coefficient_α_eV_Å": "under 0.05", "conduction_spin_splitting_meV": 39}, "ground_state": {"method": "r²SCAN", "program": "dft", "energy_above_hull_meV_per_atom": 71, "magnetic_order": "none"}, "notes_on_the_results": {"notes": ["Without the coupling, neither edge is a threefold level that lies clear of the other bands, so no split-off energy is given.", "Spins at the valence edge: the band's two branches lie within 1 meV of each other. Near M they have no splitting that is linear in k, or one with a coefficient under 0.05 eV Å. The fit gives about 0.042, which is too small to be resolved here.", "Spins at the conduction edge: the band's two branches lie 39 meV apart, with their spins along [0 0 1]. The edge is a valley away from the k-points at which time reversal makes them meet, so it has no linear coefficient. Of such points the band comes nearest to the edge at M, 267 meV higher, near which its branches part by 2αk, with α of 0.12 eV Å roughly along [3 2 1], 0.08 roughly along [0 0 1], and under 0.05 at right angles to both."]}, "run_times": {"this_property": ["r²SCAN+SOC single point with band energies (9 atoms, 96 k-points, with a search for the band edges over many further k-points): 24 s on 16 vCPUs (Intel Xeon)."]}}